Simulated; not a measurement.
{"formula": "Ba3N", "space_group": "P6_3/mcm", "property": "surface energy and work function", "of": {"face": "(2 1 -3 0)", "termination": "Ba, with Ba at 0.68 Å, Ba at 1.36 Å and 2 N at 2.04 Å beneath it as cut"}, "method": {"name": "r²SCAN+rVV10 on a slab", "program": "dft", "known_error": "In our r²SCAN tests, work functions were 0.2 eV too low on average and up to 0.7 (37 faces of 16 crystals), and five elements' mean surface energies within 21% of measurement; compounds' are untested."}, "notes": ["The slab was started in the crystal's magnetic order, and no other was tried at the face.", "The surface stress is rough: in our test on one face of a metal, it went from 0.8 to 1.9 N/m with the mesh and the thickness.", "Layers, chains or molecules can stay where the learned potential left them, with forces under the limit, so the outer atoms' moves are unsure.", "The cut isn't flat, but goes round some atoms.", "The cut breaks no bond between nearest neighbours.", "The slab is bare and stoichiometric. A learned potential (PET-OMat) chose its cut and starting positions, from which r²SCAN+rVV10 relaxed it. A reconstruction may have been missed, and no other thickness was tried."], "caution": "The crystal's structure or ground state is in some doubt; see the notes after the results.", "structure": {"cell": {"a": 7.69, "c": 6.995}, "sites": [["Ba", "6g", 0.2696, 0, 0.25], ["N", "2b", 0, 0, 0]], "relaxed_in": "r²SCAN+rVV10", "starting_structure": "a calculated one from the Materials Project", "slab": {"atoms": 40, "thickness_A": 12.6, "surface_cell": {"a": 6.99, "b": 20.35, "gamma": 90.0}}}, "values": {"surface_energy_J_per_m2": 0.3, "work_function_eV": 2.56, "tensile_surface_stress_averaged_over_directions_N_per_m": 0.2, "outer_atoms_move_out_from_slab_middle_A": {"Ba": -0.07}}, "ground_state": {"method": "r²SCAN+rVV10", "program": "dft", "energy_above_hull_meV_per_atom": 0, "magnetic_order": "none"}, "notes_on_the_results": {"notes": ["Another cut of this face gives 0.35 J/m².", "The remaining notes are on the crystal's structure and ground state.", "No moments are counted, by the atomic spheres and the net moment, but the run that gives the ground state's energy is spin-polarised, which the real crystal may not be. Its spin density's absolute value adds up to 0.17 μB per atom. Other results here may be for a state without spin."]}, "run_times": {"this_property": ["The learned potential PET-OMat, first guess at the structure, which DFT may not use (8 atoms): 9 s on 4 vCPUs (AMD EPYC).", "The learned potential PET-OMat, screening and relaxations of candidate slabs, 3 runs (at most 96 atoms): from 32 s (1 face) to 3.0 min (12 faces) on 16 vCPUs, summing to 4.4 min.", "r²SCAN+rVV10 relaxation in a fixed cell, 4 runs (spin-polarised, cell with vacuum): from 67 s (16 atoms, 30 k-points, 4 steps) to 9.9 min (40 atoms, 12 k-points, 6 steps) on 16 vCPUs (AMD EPYC), summing to 25 min.", "r²SCAN+rVV10 single point, 7 runs (spin-polarised): from 91 s (16 atoms, 64 k-points, cell with vacuum) to 11 min (40 atoms, 24 k-points, cell with vacuum) on 16 vCPUs (AMD EPYC), summing to 27 min.", "Together these used 15 vCPU-hours.", "These runs were for 4 cuts of its faces together."]}}